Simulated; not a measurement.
{"formula": "La2Ni7", "space_group": "R-3m", "property": "surface energy and work function", "of": {"face": "(1 0 -1 1)", "terminations": ["Ni, with La at 0.22 Å, Ni at 0.47 Å and La at 0.63 Å beneath it as cut", "La, with Ni at 0.25 Å, La at 0.41 Å and Ni at 0.98 Å beneath it as cut"]}, "method": {"name": "r²SCAN on a slab", "program": "dft", "known_error": "In our r²SCAN tests on four faces of Fe and Ni, work functions were 0.25 to 1.0 eV too low, and Fe's mean surface energy matched measurement; other magnets' are untested."}, "notes": ["The slab was started in the crystal's magnetic order, and no other was tried at the face.", "The surface stress is rough: in our test on one face of a metal, it went from 0.8 to 1.9 N/m with the mesh and the thickness.", "The moments are sizes, for each element's outermost atoms, however deep those lie. Each is within a sphere whose radius is about 0.4 of its atom's shortest bond, so a change in that bond at the face changes the value by that alone.", "The slab's two sides differ, so its energy and stress are their means, and any pair of numbers is in the order of the terminations.", "The slab is bare and stoichiometric. A learned potential (PET-OMat) chose its cut and starting positions, from which r²SCAN relaxed it, with its middle held. A reconstruction may have been missed, and no other thickness was tried.", "The remaining notes are on the crystal's structure and ground state.", "r²SCAN can give a metal moments that are too large, or that the real one lacks, and can choose the wrong order."], "caution": "The crystal's structure or ground state is in some doubt; see the notes after the results.", "values": {"mean_surface_energy_J_per_m2": 1.57, "work_function_eV": [3.02, 2.82], "mean_tensile_surface_stress_averaged_over_directions_N_per_m": 2.7, "outer_atoms_move_out_from_slab_middle_A": [{"Ni": -0.29}, {"La": -0.23}], "moment_within_spheres_of_topmost_atoms_μB": [{"Ni": 0.51}, {"Ni": 0.06}], "their_moment_within_spheres_in_the_crystal_μB": [{"Ni": 0.46}, {"Ni": 0.17}]}, "structure": {"cell": {"a": 4.991, "c": 36.709}, "sites": [["La", "6c", 0, 0, 0.3539], ["La", "6c", 0, 0, 0.4494], ["Ni", "3a", 0, 0, 0], ["Ni", "6c", 0, 0, 0.1129], ["Ni", "6c", 0, 0, 0.2211], ["Ni", "9d", 0.5, 0, 0.5], ["Ni", "18h", 0.166, 0.834, 0.9413]], "relaxed_in": "r²SCAN", "starting_structure": "a calculated one from the Materials Project", "slab": {"atoms": 54, "thickness_A": 12.9, "surface_cell": {"a": 4.99, "b": 12.57, "gamma": 101.4}}}, "ground_state": {"method": "r²SCAN", "program": "dft", "energy_above_hull_meV_per_atom": 0, "magnetic_order": "ferromagnetic", "kind_of_order_is_decided_in_this_method": false}, "notes_on_the_results": {"notes": ["The cut breaks 39.0 La–Ni (2.86 to 3.26 Å), 19.5 Ni–Ni (2.44 to 2.88 Å) and 4.9 La–La (3.25 to 3.72 Å) bonds per nm², for the two new faces together.", "Another cut of this face gives 1.58 J/m², as the mean of its two sides.", "The remaining notes are on the crystal's structure and ground state.", "The magnetic order is undecided, since the lowest states are too close to rank with confidence."]}, "run_times": {"this_property": ["The learned potential PET-OMat, first guess at the structure, which DFT may not use (18 atoms): 11 s on 4 vCPUs (AMD EPYC).", "The learned potential PET-OMat, screening and relaxations of candidate slabs, 3 runs (at most 96 atoms): from 45 s (1 face) to 5.1 min (12 faces) on 16 vCPUs, summing to 6.7 min.", "r²SCAN relaxation in a fixed cell (18 atoms, 64 k-points, spin-polarised, cell with vacuum, 4 steps): 2.9 min on 4 vCPUs (Intel Xeon Platinum 8375C).", "r²SCAN relaxation in a fixed cell (36 atoms, 40 k-points, spin-polarised, cell with vacuum, 5 steps): 8 s on one H100 GPU.", "r²SCAN relaxation in a fixed cell, 4 runs (54 atoms, 24 k-points, spin-polarised, cell with vacuum): from 3.5 min (5 steps) to 21 min (11 steps) on 16 vCPUs, summing to 37 min.", "r²SCAN single point, 2 runs (18 atoms, spin-polarised): 2.4 min (121 k-points, cell with vacuum) and 5.9 min (726 k-points) on 4 vCPUs (Intel Xeon 6975P-C).", "r²SCAN single point, 8 runs (spin-polarised): from 2.1 min (36 atoms, 77 k-points, cell with vacuum) to 35 min (54 atoms, 55 k-points, cell with vacuum) on 16 vCPUs, summing to 1.7 h.", "Together these used 39 vCPU-hours and 8 s of an H100.", "These runs were for 6 cuts of its faces together."]}}